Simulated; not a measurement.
{"formula": "Ba2Cu3O4Cl2", "space_group": "I4/mmm", "property": "the elastic constants, and the bulk, shear and Young's moduli, in a hybrid", "method": {"name": "small strains in a hybrid, starting from the crystal as relaxed in r²SCANh", "program": "dft", "run_in": "r²SCANh", "as_run": ["The DFT code strained the relaxed crystal in r²SCANh. Its stresses aren't corrected for its coarse k-mesh, since we make no such correction for a magnetic insulator."], "by_quantity": ["bulk modulus: r²SCANh, Hill's mean"], "in_general": "The crystal is strained slightly along each independent direction, in the hybrid that relaxed it and its own magnetic order. Each cell's atoms are relaxed on a coarse k-mesh, and r²SCAN's change of stress on a fine one corrects for that, except in a magnetic or correlated insulator, or where a strain nearly closes r²SCAN's gap. The moduli are Hill's means at 0 K. The DFT code relaxes the crystal and each strained cell's atoms, and gives the stresses. Our own scripts combine them and fit the constants."}, "notes": ["The DFT code strained the relaxed crystal in r²SCANh. Its stresses aren't corrected for its coarse k-mesh, since we make no such correction for a magnetic insulator."], "caution": "Some of these results are doubtful; see the notes after them.", "values": {"bulk_modulus_in_GPa": 58, "shear_modulus_in_GPa": 28, "Young's_modulus_in_GPa": 73}, "structure": {"cell": {"a": 5.491, "c": 14.098}, "sites": [["Ba", "4e", 0, 0, 0.3628], ["Cu", "2a", 0, 0, 0], ["Cu", "4c", 0, 0.5, 0], ["O", "8h", 0.2477, 0.2477, 0], ["Cl", "4d", 0, 0.5, 0.25]], "relaxed_in": "r²SCANh", "starting_structure": "a measured one from the Crystallography Open Database"}, "notes_on_the_results": {"notes": ["Elastic constants in GPa (atoms relaxed under strains of about 1%, x along a and y in the plane of a and b, averaged over magnetic domains): C₁₁ = 192, C₁₂ = 74.1, C₁₃ = 30.5, C₃₃ = 40.2, C₄₄ = 16.5, C₆₆ = 37.2.", "A polycrystal, by Hill's mean: bulk modulus 58.3 GPa, shear modulus 28.2 GPa, Young's modulus 72.8 GPa, Poisson's ratio 0.29. The crystal is so anisotropic that the mean is only a rough guide, since Reuss's and Voigt's bounds put the bulk modulus between 39.4 and 77.2 GPa and the shear modulus between 23.0 and 33.3 GPa."]}, "run_times": {"this_calculation": ["r²SCANh relaxation in a fixed cell for the elastic constants, 7 runs (11 atoms, 75 k-points, spin-polarised): from 51 s (2 steps) to 2.0 min (4 steps) on 16 vCPUs, summing to 9.1 min."]}}